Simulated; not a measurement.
{"formula": "PdNb2O6", "space_group": "C2/c", "property": "Bader charges", "method": {"name": "r²SCAN, with Bader's analysis of the density", "program": "our DFT code", "known_error": "In our tests on over 100 crystals, our DFT code's and VASP's mean charges of an element differed by 0.01 e in the median, and by about 0.3 e at most, in perchlorates, where our DFT code's match a calculation with all the electrons."}, "notes": ["Sites are numbered by element in the order of the structure's list, and are given only where an element's atoms differ by 0.05 e or more.", "A Bader charge is not an oxidation state: in a salt it's usually smaller, and in an alloy it also counts how the atoms share the space.", "Our own script averages the atoms' charges, and gives any maximum of the density on a bond between two like atoms of a non-metal or metalloid to those atoms.", "The remaining notes are on the crystal's structure and ground state.", "In our tests on compounds of Rh, Ir, Pd, Pt or Au with oxygen or a halogen, the gap in r²SCAN was typically 30 to 50% narrower than HSE06's, which may itself be too wide."], "structure": {"cell": {"a": 17.604, "b": 4.683, "c": 5.786, "beta": 99.63}, "sites": [["Pd", "4e", 0, -0.0001, 0.25], ["Nb", "8f", 0.1712, 0.2503, 0.1371], ["O", "8f", 0.0797, 0.0278, 0.0387], ["O", "8f", 0.1405, 0.487, 0.3521], ["O", "8f", 0.2243, 0.0362, 0.8543]], "relaxed_in": "r²SCAN", "starting_structure": "a calculated one from the Open Quantum Materials Database"}, "values": {"mean_charges_e": {"Pd": 1.01, "Nb": 2.87, "O": -1.12}, "charges_of_unlike_sites_e": {"O1": -1.03, "O2": -1.1, "O3": -1.24}, "mean_basin_volumes_Å3": {"Pd": 19.9, "Nb": 9.3, "O": 13.1}}, "ground_state": {"method": "r²SCAN", "program": "our DFT code", "energy_above_hull_meV_per_atom": 67, "magnetic_order": "none"}, "run_times": {"this_property": ["Our DFT code, r²SCAN single point with Bader charges (18 atoms, 196 k-points): 11 s on 16 vCPUs (AMD EPYC)."]}}